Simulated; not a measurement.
{"formula": "Lu2Se3", "space_group": "Fddd", "property": "effective masses", "method": {"name": "r²SCAN+rVV10 without spin–orbit coupling or phonons, as the bare bands' conductivity masses, averaged over each edge's carriers at 300 K", "program": "The DFT code and BoltzTraP2 26.3.1", "known_error": "In our tests against HSE06 with spin–orbit coupling, r²SCAN's mean masses were 8% off for the electrons of 12 semiconductors and 13% off for the holes of nine, which were mostly too light."}, "notes": ["A carrier's mass is the harmonic mean over directions.", "The distance to the next band is the least at one k-point, among the states within 0.1 eV of the edge.", "Coordinates of k are in the reciprocal axes of the conventional cell.", "The remaining notes are on the crystal's structure and ground state.", "The gap in r²SCAN+rVV10 is typically 20 to 30% too narrow, by our tests."], "caution": "The crystal's structure or ground state is in some doubt; see the notes after the results.", "structure": {"origin_choice": 2, "cell": {"a": 7.962, "b": 11.194, "c": 23.798}, "sites": [["Lu", "16g", 0.125, 0.125, 0.0413], ["Lu", "16g", 0.125, 0.125, 0.3771], ["Se", "16e", 0.3709, 0.125, 0.125], ["Se", "32h", 0.1198, 0.3734, 0.2068]], "relaxed_in": "r²SCAN+rVV10", "starting_structure": "a calculated one from the Materials Project"}, "values": {"electron_mass_mₑ": 0.36, "electron_masses_by_direction_mₑ": {"along b": 0.34, "along a": 0.37, "along c": 0.39}, "electron_density_of_states_mass_mₑ": 0.88, "effective_density_of_conduction_states_at_300_K_per_cm3": 2.1e+19, "conduction_bottom_at": "zone-boundary point k = (0, 1, 0)", "distance_to_the_next_conduction_band_eV": 0.0, "hole_mass_mₑ": 0.69, "hole_masses_by_direction_mₑ": {"along b": 0.65, "along a": 0.67, "along c": 0.75}, "hole_density_of_states_mass_mₑ": 1.1, "effective_density_of_valence_states_at_300_K_per_cm3": 2.9e+19, "valence_top_at": "Γ", "distance_to_the_next_valence_band_eV": 0.0}, "ground_state": {"method": "r²SCAN+rVV10", "program": "dft", "energy_above_hull_meV_per_atom": 0, "magnetic_order": "none"}, "notes_on_the_results": {"notes": ["Two bands meet at the conduction bottom, to within 5 meV.", "The remaining notes are on the crystal's structure and ground state.", "Learned potentials relaxed some other structures of this formula and put them higher, and DFT didn't calculate them, so one may still be lower."]}, "run_times": {"this_property": ["r²SCAN+rVV10 single point with band energies, 6 runs (20 atoms, 25 k-points): from 14 s (bands at 27 k-points) to 1.8 min (bands at 320 k-points) on 16 vCPUs (AMD EPYC), summing to 7.0 min.", "BoltzTraP2, band interpolation and Boltzmann transport (20 atoms, 6 bands, 653 irreducible k-points): 8 s on 4 vCPUs (AMD EPYC).", "Together these used 1.9 vCPU-hours."]}}